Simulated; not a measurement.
{"formula": "Ti2VRu3", "space_group": "P4/mmm", "property": "magnetic moments under pressure", "method": {"name": "r²SCAN, from cells of slightly less and more volume with the shape and atoms relaxed, at 0 K", "program": "dft", "known_error": "In our tests of r²SCAN on three strongly magnetic metals, the net moment's fall with pressure was within 12% of the measured one in two of them, but three times too small in YFe₂, and in 29 crystals whose d ln m/d ln V was 1 or more, another meta-GGA found no magnetic order in half, and typically differed by a factor of two in the rest."}, "caution": "Some of these results are doubtful; see the notes after them.", "values": {"log_moment_slope_with_log_volume": 4.42, "hydrostatic_bulk_modulus_GPa": 235}, "structure": {"cell": {"a": 3.047, "c": 9.094}, "sites": [["Ti", "2g", 0, 0, 0.3309], ["V", "1a", 0, 0, 0], ["Ru", "1d", 0.5, 0.5, 0.5], ["Ru", "2h", 0.5, 0.5, 0.1634]], "relaxed_in": "r²SCAN", "starting_structure": "a calculated one from the Alexandria database"}, "ground_state": {"method": "r²SCAN", "program": "dft", "energy_above_hull_meV_per_atom": 20, "magnetic_order": "antiferromagnetic"}, "notes_on_the_results": {"notes": ["With 2% less and more volume (steps of 0.02 in ln V), and the shape and atoms relaxed, in the same magnetic order, the pressure changes by +4.90 and −4.49 GPa, which is a bulk modulus of 235 GPa. Each 1% of volume changes a by 0.34% and c by 0.31%.", "The integral of the spin density's size, which is 0.16 μB per atom, changes by −9.21% when squeezed and by +8.47% when stretched, so d ln m/d ln V is 4.42.", "Its elastic constants didn't settle whether the structure is mechanically stable, and these results are for it with its symmetry kept.", "The remaining notes are on the crystal's structure and ground state.", "DFT often gives a metal weak moments that the real one lacks, so this one's may not be real."]}, "run_times": {"this_property": ["r²SCAN relaxation in a fixed cell, 6 runs (12 atoms, 528 k-points, spin-polarised): from 17 s (1 step) to 2.4 min (3 steps) on 16 vCPUs, summing to 6.1 min."]}}